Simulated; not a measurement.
{"formula": "TbBO3", "space_group": "Ama2", "property": "relaxed structure and formation energy", "method": {"name": "r²SCAN", "program": "our DFT code", "known_error": "On compounds of trivalent lanthanides with 4f in the core in our tests, it missed measured volumes by 1.5% and five formation enthalpies by 0.1 eV per atom on average. Its competing phases and elements may have used any of our builds. Put on one zero, their energies agreed within 0.13 meV per atom in nine of ten, but about one magnetic run in fifty ended in another state."}, "notes": ["A learned potential took the relaxation's first steps, and DFT finished it. No distortion of lower symmetry was looked for, except any that an order of spins or orbitals brings, so the crystal may be unstable against one.", "The hull is built from a list of measured and predicted phases of these elements, in the same method. Most of those were relaxed by a learned potential and then loosely by DFT, which in a few left the potential's cell as it was.", "A label such as O1 counts that element's sites, in the structure's order.", "Tb is calculated as trivalent, with its 4f electrons held in the core, so their moment and levels are left out. Its PAW file is pslibrary's, regenerated with an added f projector that was set by agreement with VASP.", "Holding 4f in the core leaves false steps in formation energy from one lanthanide to the next. In our tests against measurement, and relative to La₂O₃, the sesquioxides in plain r²SCAN are bound too weakly by 0.4 eV for each Pr, 0.25 for Nd and 0.1 for Sm, and too strongly by up to 0.1 for Tb to Er and 0.2 for Tm. Gd's and Lu's, with 4f in the valence, are 0.15 and 0.2 too weak on that scale. The steps are smaller in alloys. The energy above the hull mostly cancels these steps. A frozen 4f shell overstates the lanthanides' contraction. In our r²SCAN tests against measured cells, insulators' volumes were typically 2% too large with Pr or Nd and 1 to 2% too small with Dy to Tm, against 0.5% too large with Y, La or Lu. Tb's filled 4f level can really lie above the anions' bands, and narrow the gap greatly. Tb₂O₃'s measured optical gap is 3.8 eV (quoted by Gillen et al., arXiv:1208.0503), while in our test HSE06 gave 5.1 with Tb's 4f shell frozen.", "The gap in r²SCAN is usually too narrow, unless a real 4f level lies inside it."], "values": {"formation_energy_eV_per_atom": -3.301, "energy_above_hull_meV_per_atom": 90, "band_gap_eV": 5.09, "gap_is_direct": false, "least_direct_gap_eV": 5.69, "density_g_per_cm3": 6.05, "volume_Å3_per_atom": 11.95, "magnetic_order_without_4f_moments": "none", "dimensions_of_bonding": 3, "is_polar": true, "nearest_neighbours_Å": {"B–O": 1.37, "Tb–O": 2.26}, "neighbours": {"Tb": "8 O (6 at 2.26 to 2.34 and 2 at 2.84 Å) [distorted TbO₈ cube]", "B": "3 O (1 at 1.37 and 2 at 1.38 Å)", "O1": "1 B at 1.37 Å and 2 Tb at 2.26 Å", "O2": "1 B at 1.38 Å and 3 Tb (1 at 2.33, 1 at 2.34 and 1 at 2.84 Å)"}, "shortest_distances_of_other_pairs_Å": {"Tb–B": 2.98, "Tb–Tb": 3.89}, "lowest_mixture_of_other_formulas": [{"formula": "Tb2B4O9", "space_group": "P-1", "share_of_atoms": 0.75, "formation_energy_eV_per_atom": -3.119, "structure_is_by_analogy": true}, {"formula": "Tb2O3", "space_group": "Ia-3", "share_of_atoms": 0.25, "formation_energy_eV_per_atom": -3.871, "structure_is_from": "the Materials Project"}], "energy_above_that_mixture_meV_per_atom": 6}, "structure": {"cell": {"a": 8.525, "b": 6.473, "c": 4.331}, "sites": [["Tb", "4a", 0, 0, 0], ["B", "4b", 0.25, 0.1372, 0.4359], ["O", "4b", 0.25, 0.0736, 0.1354], ["O", "8c", 0.1045, 0.1699, 0.5688]], "relaxed_in": "r²SCAN", "before_relaxation": {"source": "a calculated one from the Materials Project", "space_group": "Ama2", "cell": {"a": 8.527, "b": 6.472, "c": 4.324}, "sites": [["Tb", "4a", 0, 0, 0], ["B", "4b", 0.25, 0.137, 0.4366], ["O", "4b", 0.25, 0.0715, 0.1359], ["O", "8c", 0.1043, 0.1703, 0.5692]]}}, "notes_on_the_results": {"notes": ["Through its 8 O, Tb shares edges with 6 Tb and 2 B, and corners with 2 Tb and 4 B. Through its 3 O, B shares edges with 2 Tb, and corners with 4 Tb.", "The formation energy is relative to hcp Tb (taken without spin, though weak 5d moments would lower that metal by about 20 meV per atom in r²SCAN with 4f frozen), α-rhombohedral B and O₂ molecules.", "The crystal lies 90 meV per atom above another structure of this formula, one built by analogy with a form of GdBO₃, in space group C2/c. That structure has a formation energy of −3.390 eV per atom and 11.0 Å³ per atom, and is listed with 30 atoms in its primitive cell. On its own mesh of k-points, that structure's gap is 6.0 eV in r²SCAN.", "No moments survive from a start with parallel spins.", "The band gap is indirect, from the zone-boundary point k = (0, 1, 0) to Γ. The least direct gap lies at a point near k = (0, 0.06, 0.54). Here k is in the reciprocal axes of the conventional cell."]}, "run_times": {"relaxation_and_ground_state": ["The learned potential PET-OMat, first guess at the structure, which DFT may not use (10 atoms): 9 s on 4 vCPUs (AMD EPYC).", "Our DFT code, r²SCAN single point, 2 runs (10 atoms): 14 s (108 k-points, spin-polarised) and 14 s (288 k-points) on 4 vCPUs.", "Our DFT code, r²SCAN relaxation (10 atoms, 108 k-points, 7 steps): 17 s on 4 vCPUs (AMD EPYC).", "Our DFT code, r²SCAN single point with band energies, 3 runs (10 atoms, 108 k-points): from 5 s (bands at 15 k-points) to 23 s (bands at 104 k-points) on 4 vCPUs (Intel Xeon), summing to 35 s.", "Together these used 5.9 vCPU-minutes."]}}